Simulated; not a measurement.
{"formula": "Na2Cu2Te3", "space_group": "C2/m", "property": "electric field gradients and quadrupole couplings", "method": {"name": "r²SCAN+rVV10", "program": "dft", "known_error": "In our tests on 74 crystals, 83 quadrupole couplings of various elements lay typically 10% from the measured ones, and within 25% four times in five, though small ones can be far off."}, "notes": ["Spin–orbit coupling is left out, which can move the gradients at and beside Te. In our tests it moved some heavy elements' by next to nothing, and Bi's in Bi₂Se₃ by over half."], "caution": "Some of these results are doubtful; see the notes after them.", "values": {"sites": null}, "structure": {"cell": {"a": 17.154, "b": 4.121, "c": 11.958, "beta": 124.55}, "sites": [["Na", "4i", 0.1094, 0, 0.4549], ["Na", "4i", 0.2305, 0, 0.8383], ["Cu", "4i", 0.0805, 0, 0.162], ["Cu", "4i", 0.4899, 0, 0.183], ["Te", "4i", 0.1047, 0, 0.9601], ["Te", "4i", 0.3284, 0, 0.6892], ["Te", "4i", 0.4384, 0, 0.3553]], "relaxed_in": "r²SCAN+rVV10", "starting_structure": "a calculated one from the Alexandria database"}, "ground_state": {"method": "r²SCAN+rVV10", "program": "dft", "energy_above_hull_meV_per_atom": 30, "magnetic_order": "none"}, "notes_on_the_results": {"notes": ["The gradients are for atoms at rest. Vzz is the tensor's principal value of largest size, in 10²¹ V/m², and η its asymmetry. C_Q is the size of eQVzz/h, for ⁶³Cu, which has spin 3/2 and Q = −220 mb (Stone, IAEA, INDC(NDS)-0833, 2021). A site's number counts its element's sites in the structure's order. None is given as a value, since a gradient at Cu didn't settle.", "At Cu1, Vzz = −1.63 at 82° to its shortest bond (to Te) and η = 0.47, so ⁶³Cu has C_Q = 8.67 MHz and its NQR line at 4.49 MHz.", "The gradient at Cu2 didn't settle, since its Vzz of about −0.27 changes by 0.10 on a coarser mesh of k-points.", "By Löwdin's projections, Cu1's d orbitals hold 9.79 electrons, and dxy + dx²−y² − (dxz + dyz)/2 − dz² is −0.06, with z along the axis of Vzz. These counts move charge from anions to cations, so they compare only between sites with like neighbours, and to about 0.03 electron. A positive imbalance makes Vzz more positive, but uneven p orbitals, which aren't counted, often outweigh it.", "Vzz at other sites: Na1 −0.29, Na2 −0.56, Te1 +12.9, Te2 −23.5, Te3 +66.1.", "At another element's site that isn't called unsure, a coarser mesh of k-points may change the gradient by up to a quarter, or by 0.04 × 10²¹ V/m² where it is small."]}, "run_times": {"this_property": ["r²SCAN+rVV10 single point with electric field gradients, 2 runs (14 atoms): 39 s (288 k-points) and 47 s (648 k-points) on 16 vCPUs (Intel Xeon).", "r²SCAN+rVV10 single point (14 atoms, 288 k-points): 36 s on 16 vCPUs (Intel Xeon).", "Together these used 33 vCPU-minutes."]}}